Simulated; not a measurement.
{"material": "amorphous Ta₀.₉La₀.₁O₁.₄₆N₀.₆₃ on GaN", "family": "amorphous insulators on GaN and silicon carbide", "design": {"channel": "GaN", "host": "Ta", "guest": "La", "share": 0.1, "nitrogen": 0.3}, "what": "one periodic stack of amorphous Ta₀.₉La₀.₁O₁.₄₆N₀.₆₃ and GaN(0001), with two interfaces", "formula": "Ga120La3Ta31H18N144O55", "method": "Quenched from the melt with the learned potential PET-MAD, and partly relaxed in r²SCAN with the channel's inner planes held. The barriers use this stack's line-up, HSE06 edges for the channel, and dielectric-dependent PBE0 edges for the vibrating glass. The channel is two mirrored halves, whose backs are capped with hydrogen and face each other across a gap.", "check_against_measurements": {"summary": "Barriers for holes were compared with 18 photoemission values from three groups, mostly of simple oxides on GaN. A change of insulator within one group's values was 0.63 eV off, against 1.03 eV for predicting no change, but among the metal oxides alone it was hardly better than predicting no change. Barriers for electrons failed the same check (1.6 eV off, no better than no change), and oxynitrides, the interface's own dipole and the other properties are unchecked.", "properties": {"barrier for holes": {"bar": "missed, with an error in a change of 0.63 eV, where 0.5 was allowed and predicting no change gives 1.03", "least_change_taken_as_resolved": "0.65 eV"}}, "failed": {"barrier for electrons": "an error in a change of 1.63 eV, against a bar of 0.50 and 1.60 for predicting no change"}}, "known_limit": "Against 12 measured cases on GaN and SiC, ten of this method's conduction edges were within about 0.8 eV, as often high as low. MgO's was about 3 eV too low, and that of an oxide of Al and Ti 1.5 eV too high. So a change in the barrier for electrons between insulators was no better than predicting none.", "caveats": ["By our own rule, a cell is partly crystallised if its cations' strongest Bragg peak is over half a perfect crystal's. Glassy ones have 0.15 to 0.4 of it, and some lie between.", "The hybrid's gaps of these glasses can miss those of real films by about 2 eV either way. Silica's is 9.9 eV against a measured 8.9 (Afanas'ev and Stesmans, 2000), and MgO's barriers on GaN are 2.3 eV for holes and 0.1 for electrons, against a measured 1.2 and 2.8 (Supardan and colleagues, 2019)."], "against_photoemission": "This very pair wasn't compared. In the check's Ta₂O₅ on GaN, the insulator's conduction edge over the channel's valence edge is 0.78 eV above one group's measured value, and the barrier for holes is 0.44 eV above one group's measured value. Nitrogen moves the valence edge, and this design may miss by another amount.", "quench_ps": 13.8, "partly_crystallised": false, "strongest_bragg_peak_of_the_cations": 0.24, "barriers_ev": {"electrons": 0.727, "holes": 0.091}, "r2scan_gap_at_one_k_point_ev": 2.177, "largest_force_left_ev_angstrom": 0.047, "structure_from_learned_potential": {"lattice_angstrom": [[9.567, 5.524, 0.0], [-9.567, 5.524, 0.0], [0.0, 0.0, 46.227]], "sites_fractional": [["Ga", 0.9938, 0.5, 0.6042], ["Ga", 0.1624, 0.8292, 0.6073], ["Ga", 0.0011, 0.0009, 0.609], ["Ga", 0.1641, 0.3375, 0.6078], ["Ga", 0.3328, 0.6702, 0.6062], ["Ga", 0.3317, 0.1631, 0.6068], ["Ga", 0.4995, 0.4999, 0.6074], ["Ga", 0.6667, 0.8365, 0.6052], ["Ga", 0.5014, 0.0012, 0.6056], ["Ga", 0.6656, 0.3355, 0.6055], ["Ga", 0.8308, 0.6717, 0.6087], ["Ga", 0.8345, 0.1687, 0.6029], ["N", 0.1649, 0.666, 0.5926], ["N", 0.3315, 0.9956, 0.5932], ["N", 0.1658, 0.1699, 0.5946], ["N", 0.3334, 0.502, 0.5942], ["N", 0.5003, 0.8347, 0.5925], ["N", 0.4961, 0.3317, 0.5936], ["N", 0.6638, 0.6671, 0.5933], ["N", 0.8368, 0.0012, 0.5926], ["N", 0.6657, 0.1689, 0.5914], ["N", 0.8277, 0.5046, 0.5924], ["N", 0.9988, 0.835, 0.5932], ["N", 0.0011, 0.3365, 0.5915], ["Ga", 0.1668, 0.6673, 0.5505], ["Ga", 0.3328, 0.999, 0.5508], ["Ga", 0.1659, 0.1668, 0.5516], ["Ga", 0.3334, 0.5001, 0.5512], ["Ga", 0.5002, 0.8336, 0.5503], ["Ga", 0.4993, 0.333, 0.5509], ["Ga", 0.6668, 0.6663, 0.551], ["Ga", 0.8346, 0.9998, 0.5504], ["Ga", 0.6662, 0.167, 0.5498], ["Ga", 0.8322, 0.5011, 0.5505], ["Ga", 0.9996, 0.8335, 0.5512], ["Ga", 0.001, 0.3341, 0.5499], ["N", 0.0, 0.5, 0.5369], ["N", 0.1667, 0.8333, 0.5369], ["N", 0.0, 0.0, 0.5369], ["N", 0.1667, 0.3333, 0.5369], ["N", 0.3333, 0.6667, 0.5369], ["N", 0.3333, 0.1667, 0.5369], ["N", 0.5, 0.5, 0.5369], ["N", 0.6667, 0.8333, 0.5369], ["N", 0.5, 0.0, 0.5369], ["N", 0.6667, 0.3333, 0.5369], ["N", 0.8333, 0.6667, 0.5369], ["N", 0.8333, 0.1667, 0.5369], ["Ga", 0.0, 0.5, 0.4946], ["Ga", 0.1667, 0.8333, 0.4946], ["Ga", 0.0, 0.0, 0.4946], ["Ga", 0.1667, 0.3333, 0.4946], ["Ga", 0.3333, 0.6667, 0.4946], ["Ga", 0.3333, 0.1667, 0.4946], ["Ga", 0.5, 0.5, 0.4946], ["Ga", 0.6667, 0.8333, 0.4946], ["Ga", 0.5, 0.0, 0.4946], ["Ga", 0.6667, 0.3333, 0.4946], ["Ga", 0.8333, 0.6667, 0.4946], ["Ga", 0.8333, 0.1667, 0.4946], ["N", 0.1667, 0.6667, 0.4807], ["N", 0.3333, 1.0, 0.4807], ["N", 0.1667, 0.1667, 0.4807], ["N", 0.3333, 0.5, 0.4807], ["N", 0.5, 0.8333, 0.4807], ["N", 0.5, 0.3333, 0.4807], ["N", 0.6667, 0.6667, 0.4807], ["N", 0.8333, 1.0, 0.4807], ["N", 0.6667, 0.1667, 0.4807], ["N", 0.8333, 0.5, 0.4807], ["N", 0.0, 0.8333, 0.4807], ["N", 1.0, 0.3333, 0.4807], ["Ga", 0.1667, 0.6667, 0.4384], ["Ga", 0.3333, 1.0, 0.4384], ["Ga", 0.1667, 0.1667, 0.4384], ["Ga", 0.3333, 0.5, 0.4384], ["Ga", 0.5, 0.8333, 0.4384], ["Ga", 0.5, 0.3333, 0.4384], ["Ga", 0.6667, 0.6667, 0.4384], ["Ga", 0.8333, 1.0, 0.4384], ["Ga", 0.6667, 0.1667, 0.4384], ["Ga", 0.8333, 0.5, 0.4384], ["Ga", 0.0, 0.8333, 0.4384], ["Ga", 1.0, 0.3333, 0.4384], ["N", 0.0, 0.5, 0.4246], ["N", 0.1667, 0.8333, 0.4246], ["N", 0.0, 0.0, 0.4246], ["N", 0.1667, 0.3333, 0.4246], ["N", 0.3333, 0.6667, 0.4246], ["N", 0.3333, 0.1667, 0.4246], ["N", 0.5, 0.5, 0.4246], ["N", 0.6667, 0.8333, 0.4246], ["N", 0.5, 0.0, 0.4246], ["N", 0.6667, 0.3333, 0.4246], ["N", 0.8333, 0.6667, 0.4246], ["N", 0.8333, 0.1667, 0.4246], ["Ga", 0.0, 0.5, 0.3822], ["Ga", 0.1667, 0.8333, 0.3822], ["Ga", 0.0, 0.0, 0.3822], ["Ga", 0.1667, 0.3333, 0.3822], ["Ga", 0.3333, 0.6667, 0.3822], ["Ga", 0.3333, 0.1667, 0.3822], ["Ga", 0.5, 0.5, 0.3822], ["Ga", 0.6667, 0.8333, 0.3822], ["Ga", 0.5, 0.0, 0.3822], ["Ga", 0.6667, 0.3333, 0.3822], ["Ga", 0.8333, 0.6667, 0.3822], ["Ga", 0.8333, 0.1667, 0.3822], ["N", 0.1667, 0.6667, 0.3684], ["N", 0.3333, 1.0, 0.3684], ["N", 0.1667, 0.1667, 0.3684], ["N", 0.3333, 0.5, 0.3684], ["N", 0.5, 0.8333, 0.3684], ["N", 0.5, 0.3333, 0.3684], ["N", 0.6667, 0.6667, 0.3684], ["N", 0.8333, 1.0, 0.3684], ["N", 0.6667, 0.1667, 0.3684], ["N", 0.8333, 0.5, 0.3684], ["N", 0.0, 0.8333, 0.3684], ["N", 1.0, 0.3333, 0.3684], ["H", 0.3333, 1.0, 0.3463], ["H", 0.1667, 0.1667, 0.3463], ["H", 0.3333, 0.5, 0.3463], ["H", 0.5, 0.8333, 0.3463], ["H", 0.6667, 0.6667, 0.3463], ["H", 0.6667, 0.1667, 0.3463], ["H", 0.8333, 0.5, 0.3463], ["H", 0.0, 0.8333, 0.3463], ["H", 1.0, 0.3333, 0.3463], ["Ga", 0.0003, 0.5024, 0.0016], ["Ga", 0.1666, 0.8371, 0.9992], ["Ga", 0.0011, 0.0011, 0.9992], ["Ga", 0.1708, 0.3367, 0.0004], ["Ga", 0.331, 0.6661, 0.9997], ["Ga", 0.3369, 0.1685, 0.0016], ["Ga", 0.5033, 0.5015, 0.002], ["Ga", 0.6674, 0.8325, 0.0014], ["Ga", 0.4985, 0.9925, 0.9956], ["Ga", 0.6645, 0.33, 0.0025], ["Ga", 0.8361, 0.6657, 0.0002], ["Ga", 0.8366, 0.1668, 0.0017], ["N", 0.1651, 0.6692, 0.0139], ["N", 0.3383, 0.001, 0.0134], ["N", 0.1669, 0.1683, 0.0141], ["N", 0.3353, 0.5031, 0.0143], ["N", 0.4988, 0.8307, 0.0137], ["N", 0.5016, 0.3341, 0.0154], ["N", 0.671, 0.6673, 0.014], ["N", 0.8357, 0.0001, 0.014], ["N", 0.6644, 0.1603, 0.0125], ["N", 0.8325, 0.4976, 0.0149], ["N", 0.9995, 0.8341, 0.0136], ["N", 0.0034, 0.3364, 0.0144], ["Ga", 0.1668, 0.6675, 0.0561], ["Ga", 0.3347, 0.9998, 0.0555], ["Ga", 0.1664, 0.1667, 0.0561], ["Ga", 0.3333, 0.5009, 0.0563], ["Ga", 0.4994, 0.8334, 0.0557], ["Ga", 0.4999, 0.3332, 0.0571], ["Ga", 0.6677, 0.6669, 0.0563], ["Ga", 0.8343, 0.9998, 0.0563], ["Ga", 0.6652, 0.1643, 0.0556], ["Ga", 0.8335, 0.5001, 0.0567], ["Ga", 0.0004, 0.8336, 0.0558], ["Ga", 0.001, 0.3341, 0.0565], ["N", 0.0, 0.5, 0.07], ["N", 0.1667, 0.8333, 0.07], ["N", 0.0, 0.0, 0.07], ["N", 0.1667, 0.3333, 0.07], ["N", 0.3333, 0.6667, 0.07], ["N", 0.3333, 0.1667, 0.07], ["N", 0.5, 0.5, 0.07], ["N", 0.6667, 0.8333, 0.07], ["N", 0.5, 0.0, 0.07], ["N", 0.6667, 0.3333, 0.07], ["N", 0.8333, 0.6667, 0.07], ["N", 0.8333, 0.1667, 0.07], ["Ga", 0.0, 0.5, 0.1124], ["Ga", 0.1667, 0.8333, 0.1124], ["Ga", 0.0, 0.0, 0.1124], ["Ga", 0.1667, 0.3333, 0.1124], ["Ga", 0.3333, 0.6667, 0.1124], ["Ga", 0.3333, 0.1667, 0.1124], ["Ga", 0.5, 0.5, 0.1124], ["Ga", 0.6667, 0.8333, 0.1124], ["Ga", 0.5, 0.0, 0.1124], ["Ga", 0.6667, 0.3333, 0.1124], ["Ga", 0.8333, 0.6667, 0.1124], ["Ga", 0.8333, 0.1667, 0.1124], ["N", 0.1667, 0.6667, 0.1262], ["N", 0.3333, 1.0, 0.1262], ["N", 0.1667, 0.1667, 0.1262], ["N", 0.3333, 0.5, 0.1262], ["N", 0.5, 0.8333, 0.1262], ["N", 0.5, 0.3333, 0.1262], ["N", 0.6667, 0.6667, 0.1262], ["N", 0.8333, 1.0, 0.1262], ["N", 0.6667, 0.1667, 0.1262], ["N", 0.8333, 0.5, 0.1262], ["N", 0.0, 0.8333, 0.1262], ["N", 1.0, 0.3333, 0.1262], ["Ga", 0.1667, 0.6667, 0.1685], ["Ga", 0.3333, 1.0, 0.1685], ["Ga", 0.1667, 0.1667, 0.1685], ["Ga", 0.3333, 0.5, 0.1685], ["Ga", 0.5, 0.8333, 0.1685], ["Ga", 0.5, 0.3333, 0.1685], ["Ga", 0.6667, 0.6667, 0.1685], ["Ga", 0.8333, 1.0, 0.1685], ["Ga", 0.6667, 0.1667, 0.1685], ["Ga", 0.8333, 0.5, 0.1685], ["Ga", 0.0, 0.8333, 0.1685], ["Ga", 1.0, 0.3333, 0.1685], ["N", 0.0, 0.5, 0.1824], ["N", 0.1667, 0.8333, 0.1824], ["N", 0.0, 0.0, 0.1824], ["N", 0.1667, 0.3333, 0.1824], ["N", 0.3333, 0.6667, 0.1824], ["N", 0.3333, 0.1667, 0.1824], ["N", 0.5, 0.5, 0.1824], ["N", 0.6667, 0.8333, 0.1824], ["N", 0.5, 0.0, 0.1824], ["N", 0.6667, 0.3333, 0.1824], ["N", 0.8333, 0.6667, 0.1824], ["N", 0.8333, 0.1667, 0.1824], ["Ga", 0.0, 0.5, 0.2247], ["Ga", 0.1667, 0.8333, 0.2247], ["Ga", 0.0, 0.0, 0.2247], ["Ga", 0.1667, 0.3333, 0.2247], ["Ga", 0.3333, 0.6667, 0.2247], ["Ga", 0.3333, 0.1667, 0.2247], ["Ga", 0.5, 0.5, 0.2247], ["Ga", 0.6667, 0.8333, 0.2247], ["Ga", 0.5, 0.0, 0.2247], ["Ga", 0.6667, 0.3333, 0.2247], ["Ga", 0.8333, 0.6667, 0.2247], ["Ga", 0.8333, 0.1667, 0.2247], ["N", 0.1667, 0.6667, 0.2386], ["N", 0.3333, 1.0, 0.2386], ["N", 0.1667, 0.1667, 0.2386], ["N", 0.3333, 0.5, 0.2386], ["N", 0.5, 0.8333, 0.2386], ["N", 0.5, 0.3333, 0.2386], ["N", 0.6667, 0.6667, 0.2386], ["N", 0.8333, 1.0, 0.2386], ["N", 0.6667, 0.1667, 0.2386], ["N", 0.8333, 0.5, 0.2386], ["N", 0.0, 0.8333, 0.2386], ["N", 1.0, 0.3333, 0.2386], ["H", 0.3333, 1.0, 0.2606], ["H", 0.1667, 0.1667, 0.2606], ["H", 0.3333, 0.5, 0.2606], ["H", 0.5, 0.8333, 0.2606], ["H", 0.6667, 0.6667, 0.2606], ["H", 0.6667, 0.1667, 0.2606], ["H", 0.8333, 0.5, 0.2606], ["H", 0.0, 0.8333, 0.2606], ["H", 1.0, 0.3333, 0.2606], ["N", 0.1305, 0.5781, 0.6926], ["O", 0.431, 0.8541, 0.9015], ["Ta", 0.6991, 0.8322, 0.7336], ["Ta", 0.034, 0.4087, 0.6698], ["N", 0.0014, 0.6086, 0.7536], ["Ta", 0.3449, 0.6118, 0.7697], ["O", 0.0258, 0.0066, 0.9592], ["N", 0.3176, 0.8764, 0.701], ["N", 0.5996, 0.1195, 0.8138], ["O", 0.8517, 0.3512, 0.9155], ["N", 0.1555, 0.9123, 0.7513], ["Ta", 0.6839, 0.1768, 0.6628], ["O", 0.2166, 0.188, 0.912], ["O", 0.5192, 0.8207, 0.7042], ["N", 0.8346, 0.4507, 0.8035], ["O", 0.4307, 0.445, 0.9053], ["N", 0.8237, 0.5066, 0.6992], ["N", 0.8379, 0.832, 0.7599], ["N", 0.3428, 0.9074, 0.8511], ["Ta", 0.8677, 0.9127, 0.8491], ["O", 0.2834, 0.4145, 0.7584], ["N", 0.1133, 0.6682, 0.8399], ["N", 0.3512, 0.6163, 0.8594], ["O", 0.2708, 0.9925, 0.8061], ["O", 0.6072, 0.119, 0.7025], ["Ta", 0.1153, 0.3081, 0.784], ["O", 0.0541, 0.9153, 0.8612], ["Ta", 0.4913, 0.9576, 0.7243], ["Ta", 0.4303, 0.054, 0.88], ["Ta", 0.8009, 0.4728, 0.9397], ["O", 0.489, 0.4834, 0.9627], ["O", 0.6733, 0.481, 0.7557], ["O", 0.7836, 0.2814, 0.7454], ["Ta", 0.5182, 0.5235, 0.6865], ["O", 0.5051, 0.491, 0.6474], ["O", 0.0003, 0.2276, 0.7442], ["O", 0.6259, 0.1428, 0.885], ["O", 0.4446, 0.0259, 0.7595], ["Ta", 0.0213, 0.9298, 0.7767], ["Ta", 0.5979, 0.8856, 0.931], ["O", 0.8541, 0.298, 0.8529], ["N", 0.6919, 0.803, 0.829], ["O", 0.4014, 0.1893, 0.865], ["Ta", 0.9439, 0.6316, 0.6702], ["O", 0.0367, 0.7968, 0.6973], ["Ta", 0.4911, 0.6974, 0.8285], ["Ta", 0.3283, 0.7081, 0.6847], ["O", 0.1709, 0.6713, 0.9068], ["N", 0.8283, 0.9779, 0.7034], ["Ta", 0.8181, 0.4651, 0.7388], ["O", 0.1359, 0.8111, 0.6476], ["Ta", 0.008, 0.3356, 0.9415], ["Ta", 0.1378, 0.8576, 0.8341], ["Ta", 0.8233, 0.1945, 0.8881], ["O", 0.345, 0.708, 0.6455], ["Ta", 0.8195, 0.8602, 0.6699], ["Ta", 0.1655, 0.9854, 0.6688], ["Ta", 0.3396, 0.3522, 0.9407], ["O", 0.4704, 0.3673, 0.7071], ["Ta", 0.627, 0.6042, 0.8906], ["N", 0.1828, 0.3636, 0.9579], ["Ta", 0.791, 0.265, 0.8147], ["O", 0.7105, 0.506, 0.9084], ["O", 0.6731, 0.8414, 0.962], ["O", 0.301, 0.7246, 0.7449], ["O", 0.8366, 0.1866, 0.6426], ["N", 0.1845, 0.8691, 0.9588], ["O", 0.6904, 0.8576, 0.6453], ["O", 0.7496, 0.038, 0.9147], ["N", 0.4235, 0.7869, 0.8005], ["O", 0.875, 0.2658, 0.6919], ["O", 0.9749, 0.981, 0.8146], ["La", 0.3223, 0.1967, 0.741], ["O", 0.4565, 0.5603, 0.8014], ["O", 0.5511, 0.535, 0.8543], ["O", 0.5321, 0.678, 0.751], ["N", 0.0039, 0.9851, 0.6514], ["O", 0.2026, 0.09, 0.7024], ["O", 0.9178, 0.2252, 0.7972], ["O", 0.6844, 0.6972, 0.6987], ["O", 0.0169, 0.2727, 0.9036], ["O", 0.3745, 0.559, 0.6935], ["O", 0.2944, 0.9853, 0.9102], ["O", 0.8796, 0.1882, 0.9622], ["O", 0.1312, 0.1344, 0.7715], ["O", 0.3065, 0.1147, 0.6455], ["Ta", 0.1423, 0.7684, 0.7291], ["Ta", 0.4339, 0.9716, 0.7999], ["N", 0.0013, 0.7638, 0.8018], ["O", 0.5423, 0.0218, 0.6453], ["O", 0.7966, 0.7571, 0.8771], ["O", 0.8459, 0.6328, 0.9609], ["N", 0.4879, 0.948, 0.9547], ["Ta", 0.2626, 0.7156, 0.8704], ["La", 0.2977, 0.3277, 0.8638], ["La", 0.7117, 0.6219, 0.7934], ["O", 0.8609, 0.0644, 0.8642], ["O", 0.2966, 0.6696, 0.9603], ["O", 0.979, 0.482, 0.9599], ["N", 0.6719, 0.9847, 0.747], ["N", 0.8289, 0.6874, 0.6502], ["N", 0.1518, 0.5118, 0.7884], ["Ta", 0.0252, 0.5896, 0.7984], ["O", 0.1869, 0.3001, 0.819], ["O", 0.5778, 0.7246, 0.9094], ["O", 0.6669, 0.3379, 0.9619], ["Ta", 0.832, 0.1472, 0.727], ["Ta", 0.2971, 0.8116, 0.9378], ["Ta", 0.1864, 0.0384, 0.9393], ["N", 0.3308, 0.1867, 0.9608], ["N", 0.9663, 0.4947, 0.6446], ["O", 0.658, 0.3116, 0.646], ["O", 0.148, 0.3664, 0.6474]]}, "structure_after_r2scan": {"lattice_angstrom": [[9.567, 5.524, 0.0], [-9.567, 5.524, 0.0], [0.0, 0.0, 46.227]], "sites_fractional": [["Ga", 0.9957, 0.499, 0.6051], ["Ga", 0.1638, 0.8289, 0.6069], ["Ga", 0.0012, 0.999, 0.609], ["Ga", 0.1648, 0.3359, 0.608], ["Ga", 0.3343, 0.6691, 0.6068], ["Ga", 0.332, 0.1621, 0.6068], ["Ga", 0.5004, 0.4984, 0.6074], ["Ga", 0.6673, 0.8351, 0.6055], ["Ga", 0.5018, 0.0002, 0.6062], ["Ga", 0.666, 0.3332, 0.6065], ["Ga", 0.8315, 0.6698, 0.6087], ["Ga", 0.8342, 0.1669, 0.6035], ["N", 0.1668, 0.6651, 0.5927], ["N", 0.3328, 0.9954, 0.5931], ["N", 0.1661, 0.1686, 0.5946], ["N", 0.3341, 0.5008, 0.5943], ["N", 0.5011, 0.834, 0.5927], ["N", 0.4975, 0.3302, 0.5936], ["N", 0.6648, 0.6662, 0.5933], ["N", 0.8369, 0.9998, 0.5927], ["N", 0.6661, 0.1677, 0.5916], ["N", 0.8288, 0.5023, 0.5929], ["N", 0.9993, 0.8336, 0.593], ["N", 0.0012, 0.3351, 0.5918], ["Ga", 0.167, 0.667, 0.5507], ["Ga", 0.3332, 0.999, 0.5509], ["Ga", 0.1659, 0.1667, 0.5516], ["Ga", 0.3334, 0.5, 0.5514], ["Ga", 0.5002, 0.8336, 0.5506], ["Ga", 0.4997, 0.3328, 0.5511], ["Ga", 0.667, 0.6663, 0.5511], ["Ga", 0.8346, 0.9997, 0.5506], ["Ga", 0.6662, 0.167, 0.5501], ["Ga", 0.8323, 0.5008, 0.5509], ["Ga", 0.9995, 0.8333, 0.5512], ["Ga", 0.0009, 0.334, 0.5502], ["N", 0.0, 0.5, 0.5369], ["N", 0.1667, 0.8333, 0.5369], ["N", 0.0, 0.0, 0.5369], ["N", 0.1667, 0.3333, 0.5369], ["N", 0.3333, 0.6667, 0.5369], ["N", 0.3333, 0.1667, 0.5369], ["N", 0.5, 0.5, 0.5369], ["N", 0.6667, 0.8333, 0.5369], ["N", 0.5, 0.0, 0.5369], ["N", 0.6667, 0.3333, 0.5369], ["N", 0.8333, 0.6667, 0.5369], ["N", 0.8333, 0.1667, 0.5369], ["Ga", 0.0, 0.5, 0.4946], ["Ga", 0.1667, 0.8333, 0.4946], ["Ga", 0.0, 0.0, 0.4946], ["Ga", 0.1667, 0.3333, 0.4946], ["Ga", 0.3333, 0.6667, 0.4946], ["Ga", 0.3333, 0.1667, 0.4946], ["Ga", 0.5, 0.5, 0.4946], ["Ga", 0.6667, 0.8333, 0.4946], ["Ga", 0.5, 0.0, 0.4946], ["Ga", 0.6667, 0.3333, 0.4946], ["Ga", 0.8333, 0.6667, 0.4946], ["Ga", 0.8333, 0.1667, 0.4946], ["N", 0.1667, 0.6667, 0.4807], ["N", 0.3333, 1.0, 0.4807], ["N", 0.1667, 0.1667, 0.4807], ["N", 0.3333, 0.5, 0.4807], ["N", 0.5, 0.8333, 0.4807], ["N", 0.5, 0.3333, 0.4807], ["N", 0.6667, 0.6667, 0.4807], ["N", 0.8333, 1.0, 0.4807], ["N", 0.6667, 0.1667, 0.4807], ["N", 0.8333, 0.5, 0.4807], ["N", 0.0, 0.8333, 0.4807], ["N", 1.0, 0.3333, 0.4807], ["Ga", 0.1667, 0.6667, 0.4384], ["Ga", 0.3333, 1.0, 0.4384], ["Ga", 0.1667, 0.1667, 0.4384], ["Ga", 0.3333, 0.5, 0.4384], ["Ga", 0.5, 0.8333, 0.4384], ["Ga", 0.5, 0.3333, 0.4384], ["Ga", 0.6667, 0.6667, 0.4384], ["Ga", 0.8333, 1.0, 0.4384], ["Ga", 0.6667, 0.1667, 0.4384], ["Ga", 0.8333, 0.5, 0.4384], ["Ga", 0.0, 0.8333, 0.4384], ["Ga", 1.0, 0.3333, 0.4384], ["N", 0.0, 0.5, 0.4246], ["N", 0.1667, 0.8333, 0.4246], ["N", 0.0, 0.0, 0.4246], ["N", 0.1667, 0.3333, 0.4246], ["N", 0.3333, 0.6667, 0.4246], ["N", 0.3333, 0.1667, 0.4246], ["N", 0.5, 0.5, 0.4246], ["N", 0.6667, 0.8333, 0.4246], ["N", 0.5, 0.0, 0.4246], ["N", 0.6667, 0.3333, 0.4246], ["N", 0.8333, 0.6667, 0.4246], ["N", 0.8333, 0.1667, 0.4246], ["Ga", 0.0, 0.5, 0.3822], ["Ga", 0.1667, 0.8333, 0.3822], ["Ga", 0.0, 0.0, 0.3822], ["Ga", 0.1667, 0.3333, 0.3822], ["Ga", 0.3333, 0.6667, 0.3822], ["Ga", 0.3333, 0.1667, 0.3822], ["Ga", 0.5, 0.5, 0.3822], ["Ga", 0.6667, 0.8333, 0.3822], ["Ga", 0.5, 0.0, 0.3822], ["Ga", 0.6667, 0.3333, 0.3822], ["Ga", 0.8333, 0.6667, 0.3822], ["Ga", 0.8333, 0.1667, 0.3822], ["N", 0.1667, 0.6667, 0.3684], ["N", 0.3333, 1.0, 0.3684], ["N", 0.1667, 0.1667, 0.3684], ["N", 0.3333, 0.5, 0.3684], ["N", 0.5, 0.8333, 0.3684], ["N", 0.5, 0.3333, 0.3684], ["N", 0.6667, 0.6667, 0.3684], ["N", 0.8333, 1.0, 0.3684], ["N", 0.6667, 0.1667, 0.3684], ["N", 0.8333, 0.5, 0.3684], ["N", 0.0, 0.8333, 0.3684], ["N", 1.0, 0.3333, 0.3684], ["H", 0.3333, 1.0, 0.3463], ["H", 0.1667, 0.1667, 0.3463], ["H", 0.3333, 0.5, 0.3463], ["H", 0.5, 0.8333, 0.3463], ["H", 0.6667, 0.6667, 0.3463], ["H", 0.6667, 0.1667, 0.3463], ["H", 0.8333, 0.5, 0.3463], ["H", 0.0, 0.8333, 0.3463], ["H", 1.0, 0.3333, 0.3463], ["Ga", 0.9992, 0.5019, 0.0013], ["Ga", 0.166, 0.8368, 0.9987], ["Ga", 0.001, 0.0011, 0.9992], ["Ga", 0.1694, 0.3367, 0.0003], ["Ga", 0.3301, 0.6667, 0.9995], ["Ga", 0.3354, 0.1681, 0.0013], ["Ga", 0.5014, 0.501, 0.002], ["Ga", 0.668, 0.8341, 0.0013], ["Ga", 0.4976, 0.9925, 0.9953], ["Ga", 0.6639, 0.3303, 0.002], ["Ga", 0.8358, 0.6657, 1.0], ["Ga", 0.8356, 0.1663, 0.0014], ["N", 0.1642, 0.6689, 0.0137], ["N", 0.3374, 0.0008, 0.0132], ["N", 0.1663, 0.1686, 0.0142], ["N", 0.3342, 0.5035, 0.0143], ["N", 0.4986, 0.8309, 0.0136], ["N", 0.5009, 0.3338, 0.0152], ["N", 0.6702, 0.6675, 0.0136], ["N", 0.8363, 0.001, 0.0142], ["N", 0.664, 0.1608, 0.0124], ["N", 0.8318, 0.4974, 0.0148], ["N", 0.9993, 0.8339, 0.0136], ["N", 0.0022, 0.3361, 0.0143], ["Ga", 0.1666, 0.6676, 0.0559], ["Ga", 0.3346, 0.9998, 0.0554], ["Ga", 0.1662, 0.1668, 0.0561], ["Ga", 0.333, 0.5009, 0.0562], ["Ga", 0.4993, 0.8335, 0.0556], ["Ga", 0.4997, 0.3331, 0.0569], ["Ga", 0.6677, 0.667, 0.0561], ["Ga", 0.8345, 0.0001, 0.0563], ["Ga", 0.665, 0.1644, 0.0555], ["Ga", 0.8333, 0.5, 0.0566], ["Ga", 0.0004, 0.8336, 0.0558], ["Ga", 0.0008, 0.334, 0.0564], ["N", 0.0, 0.5, 0.07], ["N", 0.1667, 0.8333, 0.07], ["N", 0.0, 0.0, 0.07], ["N", 0.1667, 0.3333, 0.07], ["N", 0.3333, 0.6667, 0.07], ["N", 0.3333, 0.1667, 0.07], ["N", 0.5, 0.5, 0.07], ["N", 0.6667, 0.8333, 0.07], ["N", 0.5, 0.0, 0.07], ["N", 0.6667, 0.3333, 0.07], ["N", 0.8333, 0.6667, 0.07], ["N", 0.8333, 0.1667, 0.07], ["Ga", 0.0, 0.5, 0.1124], ["Ga", 0.1667, 0.8333, 0.1124], ["Ga", 0.0, 0.0, 0.1124], ["Ga", 0.1667, 0.3333, 0.1124], ["Ga", 0.3333, 0.6667, 0.1124], ["Ga", 0.3333, 0.1667, 0.1124], ["Ga", 0.5, 0.5, 0.1124], ["Ga", 0.6667, 0.8333, 0.1124], ["Ga", 0.5, 0.0, 0.1124], ["Ga", 0.6667, 0.3333, 0.1124], ["Ga", 0.8333, 0.6667, 0.1124], ["Ga", 0.8333, 0.1667, 0.1124], ["N", 0.1667, 0.6667, 0.1262], ["N", 0.3333, 1.0, 0.1262], ["N", 0.1667, 0.1667, 0.1262], ["N", 0.3333, 0.5, 0.1262], ["N", 0.5, 0.8333, 0.1262], ["N", 0.5, 0.3333, 0.1262], ["N", 0.6667, 0.6667, 0.1262], ["N", 0.8333, 1.0, 0.1262], ["N", 0.6667, 0.1667, 0.1262], ["N", 0.8333, 0.5, 0.1262], ["N", 0.0, 0.8333, 0.1262], ["N", 1.0, 0.3333, 0.1262], ["Ga", 0.1667, 0.6667, 0.1685], ["Ga", 0.3333, 1.0, 0.1685], ["Ga", 0.1667, 0.1667, 0.1685], ["Ga", 0.3333, 0.5, 0.1685], ["Ga", 0.5, 0.8333, 0.1685], ["Ga", 0.5, 0.3333, 0.1685], ["Ga", 0.6667, 0.6667, 0.1685], ["Ga", 0.8333, 1.0, 0.1685], ["Ga", 0.6667, 0.1667, 0.1685], ["Ga", 0.8333, 0.5, 0.1685], ["Ga", 0.0, 0.8333, 0.1685], ["Ga", 1.0, 0.3333, 0.1685], ["N", 0.0, 0.5, 0.1824], ["N", 0.1667, 0.8333, 0.1824], ["N", 0.0, 0.0, 0.1824], ["N", 0.1667, 0.3333, 0.1824], ["N", 0.3333, 0.6667, 0.1824], ["N", 0.3333, 0.1667, 0.1824], ["N", 0.5, 0.5, 0.1824], ["N", 0.6667, 0.8333, 0.1824], ["N", 0.5, 0.0, 0.1824], ["N", 0.6667, 0.3333, 0.1824], ["N", 0.8333, 0.6667, 0.1824], ["N", 0.8333, 0.1667, 0.1824], ["Ga", 0.0, 0.5, 0.2247], ["Ga", 0.1667, 0.8333, 0.2247], ["Ga", 0.0, 0.0, 0.2247], ["Ga", 0.1667, 0.3333, 0.2247], ["Ga", 0.3333, 0.6667, 0.2247], ["Ga", 0.3333, 0.1667, 0.2247], ["Ga", 0.5, 0.5, 0.2247], ["Ga", 0.6667, 0.8333, 0.2247], ["Ga", 0.5, 0.0, 0.2247], ["Ga", 0.6667, 0.3333, 0.2247], ["Ga", 0.8333, 0.6667, 0.2247], ["Ga", 0.8333, 0.1667, 0.2247], ["N", 0.1667, 0.6667, 0.2386], ["N", 0.3333, 1.0, 0.2386], ["N", 0.1667, 0.1667, 0.2386], ["N", 0.3333, 0.5, 0.2386], ["N", 0.5, 0.8333, 0.2386], ["N", 0.5, 0.3333, 0.2386], ["N", 0.6667, 0.6667, 0.2386], ["N", 0.8333, 1.0, 0.2386], ["N", 0.6667, 0.1667, 0.2386], ["N", 0.8333, 0.5, 0.2386], ["N", 0.0, 0.8333, 0.2386], ["N", 1.0, 0.3333, 0.2386], ["H", 0.3333, 1.0, 0.2606], ["H", 0.1667, 0.1667, 0.2606], ["H", 0.3333, 0.5, 0.2606], ["H", 0.5, 0.8333, 0.2606], ["H", 0.6667, 0.6667, 0.2606], ["H", 0.6667, 0.1667, 0.2606], ["H", 0.8333, 0.5, 0.2606], ["H", 0.0, 0.8333, 0.2606], ["H", 1.0, 0.3333, 0.2606], ["N", 0.149, 0.5689, 0.6947], ["O", 0.433, 0.8651, 0.9004], ["Ta", 0.7067, 0.8288, 0.7347], ["Ta", 0.0417, 0.4075, 0.6708], ["N", 0.0163, 0.601, 0.7531], ["Ta", 0.3561, 0.6088, 0.7721], ["O", 0.0242, 0.0041, 0.9595], ["N", 0.3291, 0.8655, 0.7018], ["N", 0.6014, 0.1171, 0.814], ["O", 0.8492, 0.3504, 0.9148], ["N", 0.1616, 0.9056, 0.7501], ["Ta", 0.6842, 0.1717, 0.664], ["O", 0.2121, 0.1876, 0.9121], ["O", 0.5292, 0.8105, 0.7072], ["N", 0.8412, 0.4461, 0.802], ["O", 0.4261, 0.4429, 0.9059], ["N", 0.8393, 0.5054, 0.6992], ["N", 0.8532, 0.8373, 0.7599], ["N", 0.3445, 0.9145, 0.8493], ["Ta", 0.8751, 0.9094, 0.8518], ["O", 0.2964, 0.4128, 0.7598], ["N", 0.121, 0.6718, 0.8383], ["N", 0.3561, 0.6206, 0.8598], ["O", 0.2659, 0.9899, 0.8047], ["O", 0.6126, 0.1075, 0.7039], ["Ta", 0.122, 0.3048, 0.7838], ["O", 0.0405, 0.8827, 0.8655], ["Ta", 0.4976, 0.9482, 0.7273], ["Ta", 0.4313, 0.0568, 0.8795], ["Ta", 0.8004, 0.4729, 0.9394], ["O", 0.4823, 0.48, 0.9628], ["O", 0.6874, 0.4833, 0.754], ["O", 0.7883, 0.2762, 0.7465], ["Ta", 0.5386, 0.5176, 0.686], ["O", 0.5131, 0.4864, 0.6468], ["O", 0.0102, 0.2294, 0.7435], ["O", 0.6277, 0.1468, 0.8833], ["O", 0.4467, 0.0146, 0.7615], ["Ta", 0.0364, 0.9284, 0.7765], ["Ta", 0.6002, 0.8914, 0.9314], ["O", 0.8548, 0.2948, 0.8506], ["N", 0.7103, 0.8033, 0.8289], ["O", 0.3988, 0.1912, 0.8649], ["Ta", 0.9495, 0.6331, 0.6697], ["O", 0.05, 0.7961, 0.6966], ["Ta", 0.5055, 0.6969, 0.8304], ["Ta", 0.3445, 0.6996, 0.6858], ["O", 0.1746, 0.6739, 0.9056], ["N", 0.8319, 0.9785, 0.7031], ["Ta", 0.8306, 0.4611, 0.739], ["O", 0.1389, 0.8115, 0.6468], ["Ta", 0.0031, 0.3331, 0.9411], ["Ta", 0.1284, 0.8581, 0.833], ["Ta", 0.8245, 0.1958, 0.8864], ["O", 0.3528, 0.7009, 0.6463], ["Ta", 0.8196, 0.8589, 0.6703], ["Ta", 0.1656, 0.984, 0.6685], ["Ta", 0.333, 0.3484, 0.9408], ["O", 0.4867, 0.3587, 0.7062], ["Ta", 0.6199, 0.6089, 0.8941], ["N", 0.1771, 0.3607, 0.9581], ["Ta", 0.7949, 0.2583, 0.8122], ["O", 0.7077, 0.5099, 0.9091], ["O", 0.6826, 0.8558, 0.9622], ["O", 0.3183, 0.7249, 0.747], ["O", 0.8326, 0.1775, 0.643], ["N", 0.1825, 0.8674, 0.9582], ["O", 0.6899, 0.8539, 0.6456], ["O", 0.7495, 0.0392, 0.9128], ["N", 0.4366, 0.7854, 0.8023], ["O", 0.8777, 0.2653, 0.6922], ["O", 0.009, 0.9665, 0.8188], ["La", 0.3315, 0.194, 0.7407], ["O", 0.4632, 0.556, 0.8041], ["O", 0.5565, 0.5503, 0.8568], ["O", 0.5534, 0.6748, 0.7546], ["N", 0.0038, 0.9819, 0.6512], ["O", 0.2061, 0.0868, 0.7023], ["O", 0.924, 0.2149, 0.7968], ["O", 0.6982, 0.6977, 0.6994], ["O", 0.0176, 0.278, 0.9027], ["O", 0.3965, 0.5531, 0.6938], ["O", 0.2942, 0.9878, 0.9099], ["O", 0.8734, 0.1856, 0.9618], ["O", 0.1385, 0.131, 0.7715], ["O", 0.3065, 0.1145, 0.6454], ["Ta", 0.153, 0.7617, 0.7286], ["Ta", 0.4319, 0.9639, 0.8032], ["N", 0.0013, 0.7511, 0.7998], ["O", 0.5406, 0.0204, 0.6457], ["O", 0.785, 0.7757, 0.8832], ["O", 0.8453, 0.6319, 0.961], ["N", 0.4874, 0.9507, 0.9543], ["Ta", 0.2679, 0.7212, 0.8692], ["La", 0.2978, 0.3331, 0.8636], ["La", 0.7215, 0.6242, 0.7917], ["O", 0.871, 0.069, 0.8632], ["O", 0.2971, 0.6738, 0.9602], ["O", 0.9772, 0.4803, 0.9599], ["N", 0.6833, 0.9835, 0.7482], ["N", 0.8288, 0.6828, 0.6504], ["N", 0.1639, 0.5081, 0.7892], ["Ta", 0.0316, 0.585, 0.7982], ["O", 0.1896, 0.2919, 0.8191], ["O", 0.554, 0.7158, 0.9134], ["O", 0.6662, 0.3378, 0.9615], ["Ta", 0.8392, 0.144, 0.7269], ["Ta", 0.295, 0.8113, 0.9367], ["Ta", 0.1827, 0.0362, 0.9387], ["N", 0.3264, 0.184, 0.9606], ["N", 0.9783, 0.4983, 0.6455], ["O", 0.6632, 0.3098, 0.6469], ["O", 0.1486, 0.3594, 0.6476]]}, "definitions": "The barrier for holes is the channel's valence edge less the insulator's, and that for electrons is the insulator's conduction edge less the channel's. By our own rule, the glass's valence edge passes over one filled level for every 20 anions, which in oxides usually puts it 0.2 to 0.7 eV under the highest, and with nitrogen can put it further. Its conduction edge passes over up to as many empty levels that are spread over fewer than ten atoms.", "run_times": ["r²SCAN and HSE06 on the channel's crystal (4 atoms): 11 s on 16 vCPUs (Intel Xeon).", "melt, quench and vibrations of the glass with PET-MAD, 6 runs (99 atoms): 2,237 to 3,232 s each on 4 vCPUs (AMD EPYC).", "r²SCAN relaxation of the glass in the DFT code, 6 runs (99 atoms): 227 to 2,453 s each on 16 vCPUs (AMD EPYC, Intel Xeon).", "levels of the glass in the DFT code, once with HSE06 and twice with dielectric-dependent PBE0, 6 runs (99 atoms): 303 to 425 s each on 16 vCPUs (Intel Xeon).", "melt and quench of the insulator on the channel with PET-MAD, 10 runs (281 atoms): 1,267 to 1,944 s each on 16 vCPUs (AMD EPYC).", "r²SCAN relaxation of the stack in the DFT code, 10 runs (371 atoms): 346 to 812 s each on 16 vCPUs (AMD EPYC, Intel Xeon)."]}